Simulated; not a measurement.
{"formula": "Mg14CrSn", "space_group": "Amm2", "property": "magnetic ground state among collinear orders", "method": {"name": "r²SCAN", "program": "dft", "known_error": "On metals of V to Ni other than oxides and halides in our tests, it told rightly whether a magnet has a net moment or is an antiferromagnet in 82 of 96, made strong magnets' net moments 14% too large on average, and gave moments to 13 of 22 that have no magnetic order. Its competing phases and elements may have used any of our builds. Put on one zero, their energies agreed within 0.13 meV per atom in nine of ten, but about one magnetic run in fifty ended in another state."}, "notes": ["The moments are spins alone, and a site's is that within a sphere whose radius is about 0.4 of its atom's shortest bond.", "The values with spin–orbit coupling rest on a further run, with no atom moved and the spins started along c. All the others leave it out.", "r²SCAN puts the magnetic metals Cr, Fe and Co too low in energy beside many of their compounds, so one that has been made can seem unstable, most of all where that element is among its competing phases.", "Plain r²SCAN's moments in the antiferromagnetic metals that we tested were about right where the measured ones are large, but 1 to 2 μB too high where those are about 2 μB or less. Plain r²SCAN also gives moments, small or large, to many metals that have no magnetic order."], "caution": "Some of these results are doubtful; see the notes after them.", "structure": {"cell": {"a": 10.23, "b": 6.3, "c": 10.929}, "sites": [["Mg", "2a", 0, 0, 0], ["Mg", "2a", 0, 0, 0.4999], ["Mg", "4c", 0.2492, 0, 0.6676], ["Mg", "4c", 0.2525, 0, 0.1647], ["Mg", "4d", 0, 0.2496, 0.2511], ["Mg", "4e", 0.5, 0.2488, 0.2483], ["Mg", "8f", 0.2553, 0.2461, 0.9175], ["Cr", "2b", 0.5, 0, 0.0007], ["Sn", "2b", 0.5, 0, 0.5011]], "relaxed_in": "r²SCAN", "starting_structure": "a calculated one from the Alexandria database"}, "values": {"magnetic_order": "antiferromagnetic", "kind_of_order_is_decided_in_this_method": true, "net_moment_μB_per_formula_unit": 0.0, "site_moments_μB": {"Cr": [4.08, -4.08]}, "with_spin_orbit": {"sizes_of_spin_moments_μB": {"Cr": 4.07}}, "without_it_on_the_same_k_points": {"sizes_of_spin_moments_μB": {"Cr": 4.07}}, "list_of_orders": [{"order": "the ground state's order (spins opposed in none of the Cr–Cr pairs at 6.29 Å, all at 6.32 Å and none at 10.21 Å)", "energy_meV_per_magnetic_atom": -14.4}, {"order": "spins opposed in none of the Cr–Cr pairs at 6.29 Å, all at 6.32 Å and all at 10.21 Å", "energy_meV_per_magnetic_atom": -10.0}, {"order": "parallel spins", "energy_meV_per_magnetic_atom": 0}, {"order": "spins opposed in none of the Cr–Cr pairs at 6.29 Å, none at 6.32 Å and all at 10.21 Å", "energy_meV_per_magnetic_atom": 30}, {"order": "spins opposed in all of the Cr–Cr pairs at 6.29 Å, half at 6.32 Å and none at 10.21 Å", "energy_meV_per_magnetic_atom": 59}]}, "ground_state": {"method": "r²SCAN", "program": "dft", "energy_above_hull_meV_per_atom": 61}, "notes_on_the_results": {"notes": ["By their coarse meshes of k-points, the list's energies can be several meV off.", "Spins are opposed in 2/3 of the Cr–Cr pairs at 6.31 Å. The spins form alternating (001) layers, 5.5 Å apart. With its spins parallel, the net moment is 4.24 μB per formula unit, which counts the spin outside the spheres too.", "This is the lowest state found from six collinear starts. The list's distances and energies, per Cr, are from rougher runs with fewer k-points, on the structure relaxed from parallel spins. With the two compared states relaxed and with the full k-points, this state lies 11.9 meV per Cr below parallel spins. The list leaves out further states, from +80 up."]}}